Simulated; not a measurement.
{"formula": "Y2SnC", "space_group": "R-3m", "property": "Bader charges", "method": {"name": "r²SCAN, with Bader's analysis of the density", "program": "our DFT code", "known_error": "In our tests on over 100 crystals, our DFT code's and VASP's mean charges of an element differed by 0.01 e in the median, and by about 0.3 e at most, in perchlorates, where our DFT code's match a calculation with all the electrons."}, "notes": ["A Bader charge is not an oxidation state: in a salt it's usually smaller, and in an alloy it also counts how the atoms share the space.", "Our own script averages the atoms' charges, and gives any maximum of the density on a bond between two like atoms of a non-metal or metalloid to those atoms.", "Electrons between the atoms, as in an electride, count as an atom's unless the density has a maximum there.", "The values leave out spin–orbit coupling."], "structure": {"cell": {"a": 3.635, "c": 23.573}, "sites": [["Y", "6c", 0, 0, 0.2236], ["Sn", "3a", 0, 0, 0], ["C", "3b", 0, 0, 0.5]], "relaxed_in": "r²SCAN", "starting_structure": "a calculated one from the Alexandria database"}, "values": {"mean_charges_e": {"Y": 1.73, "Sn": -1.15, "C": -2.31}, "mean_basin_volumes_Å3": {"Y": 15.8, "Sn": 37.9, "C": 20.5}}, "ground_state": {"method": "r²SCAN", "program": "our DFT code", "energy_above_hull_meV_per_atom": 73, "magnetic_order": "none"}, "run_times": {"this_property": ["Our DFT code, r²SCAN single point with Bader charges (4 atoms, 2,700 k-points): 24 s on 4 vCPUs (Intel Xeon)."]}}